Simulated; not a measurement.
{"formula": "HfS2", "space_group": "P-3m1", "property": "surface energy and band edges", "of": {"face": "(0 0 0 1)", "termination": "S, with Hf at 1.44 Å beneath it as cut"}, "method": {"name": "r²SCAN+rVV10 on a slab, with HSE06 for the band edges that are marked so", "program": "dft", "known_error": "In our tests on ten faces, ionisation energies were on average 0.4 eV off in HSE06 and 0.8 in r²SCAN, and up to 1.1 and 1.7 too low (MgO), and seven faces' affinities 0.3 and 0.4 eV off on average, and up to 0.9 and 1.2; the surface energy is untested."}, "notes": ["Layers, chains or molecules can stay where the learned potential left them, with forces under the limit, so the outer atoms' moves are unsure.", "The cut breaks no bond between nearest neighbours.", "The slab is bare and stoichiometric. A learned potential (PET-OMat) chose its cut and starting positions, from which r²SCAN+rVV10 relaxed it, with its middle held. A reconstruction may have been missed.", "The values leave out spin–orbit coupling.", "The remaining notes are on the crystal's structure and ground state.", "The gap in r²SCAN+rVV10 is typically 20 to 30% too narrow, by our tests."], "caution": "The crystal's structure or ground state is in some doubt; see the notes after the results.", "structure": {"cell": {"a": 3.63, "c": 5.879}, "sites": [["Hf", "1a", 0, 0, 0], ["S", "2d", "1/3", "2/3", 0.2446]], "relaxed_in": "r²SCAN+rVV10", "starting_structure": "a calculated one from the Materials Project", "slab": {"atoms": 12, "thickness_A": 23.5, "surface_cell": {"a": 3.63, "b": 3.63, "gamma": 120.0}}}, "values": {"surface_energy_J_per_m2": 0.15, "cleavage_energy_meV_per_A2": 19.2, "ionisation_energy_eV": 6.52, "electron_affinity_eV": 5.2, "ionisation_energy_hse06_eV": 6.84, "electron_affinity_hse06_eV": 4.99, "gap_at_face_eV": 1.33, "tensile_surface_stress_averaged_over_directions_N_per_m": -0.1, "outer_atoms_move_out_from_slab_middle_A": {"S": 0.01}}, "ground_state": {"method": "r²SCAN+rVV10", "program": "dft", "energy_above_hull_meV_per_atom": 0, "magnetic_order": "none"}, "notes_on_the_results": {"notes": ["The remaining notes are on the crystal's structure and ground state.", "Only estimates put some other structures of this formula higher, so one may still be lower. They rest on stored DFT results in the DFT code's r²SCAN, shifted by a fit to the scale of the DFT code's r²SCAN+rVV10. Only the shift depends on structures that a learned potential relaxed."]}, "run_times": {"this_property": ["The learned potential PET-OMat, first guess at the structure, which DFT may not use (3 atoms): 9 s on 4 vCPUs (Intel Xeon).", "The learned potential PET-OMat, screening and relaxations of candidate slabs (at most 128 atoms, 12 faces): 42 s on 16 vCPUs (AMD EPYC).", "r²SCAN+rVV10 relaxation in a fixed cell, 2 runs (25 k-points, cell with vacuum): 18 s (12 atoms, 2 steps) and 37 s (9 atoms, 4 steps) on 4 vCPUs (AMD EPYC).", "r²SCAN+rVV10 single point, 4 runs: from 4 s (3 atoms, 180 k-points) to 19 s (12 atoms, 36 k-points, cell with vacuum) on 4 vCPUs (AMD EPYC), summing to 43 s.", "r²SCAN+rVV10 single point with band energies, 3 runs: from 5 s (3 atoms, 144 k-points, bands at 1 k-point) to 28 s (12 atoms, 36 k-points, bands at 16 k-points, cell with vacuum) on 4 vCPUs (AMD EPYC), summing to 39 s.", "HSE06 single point with band energies (3 atoms, 288 k-points, bands at 5 k-points): 28 s on 16 vCPUs (AMD EPYC).", "HSE06 single point (9 atoms, 16 k-points, cell with vacuum): 11 s on 16 vCPUs (AMD EPYC).", "Together these used 31 vCPU-minutes."]}}